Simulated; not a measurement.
{"formula": "SrSnO3", "space_group": "P4/mbm", "property": "lattice thermal conductivity", "of": {"temperature_K": 300}, "method": {"name": "harmonic phonons by finite displacements in r²SCAN", "program": "Our DFT code for the forces and phonopy 4.13 for the interpolation, with our own scripts for the force constants and sums", "known_error": "In our tests of r²SCAN, 11 of 136 crystals with a measured structure had an imaginary mode, and in 7 crystals whose lowest mode was at 20i to 73i cm⁻¹, VASP's lay within 9 cm⁻¹ of it."}, "notes": ["The values leave out spin–orbit coupling.", "The remaining notes are on the crystal's structure and ground state.", "The gap of an oxide of Zn, Cd, In or tetravalent Sn in r²SCAN is often half the real one."], "caution": "Some of these results are doubtful; see the notes after them.", "structure": {"cell": {"a": 5.68, "c": 4.116}, "sites": [["Sr", "2c", 0, 0.5, 0.5], ["Sn", "2a", 0, 0, 0], ["O", "2b", 0, 0, 0.5], ["O", "4g", 0.2006, 0.7006, 0]], "relaxed_in": "r²SCAN", "starting_structure": "a calculated one from the Alexandria database"}, "values": {"conductivity_W_per_m_K": null}, "ground_state": {"method": "r²SCAN", "program": "our DFT code", "energy_above_hull_meV_per_atom": 13, "magnetic_order": "none"}, "notes_on_the_results": {"notes": ["No conductivity was calculated, since the Boltzmann equation needs every phonon to be real.", "There are imaginary modes at 2 of the 10 wavevectors that were calculated. The lowest calculated mode is 106i cm⁻¹ at Z. It has 86% of its kinetic energy on O and 14% on Sr. O moves furthest. So the crystal would distort at 0 K, unless zero-point motion prevents it. Heat can make such a structure stable, which harmonic phonons can't show.", "The remaining notes are on the crystal's structure and ground state.", "The crystal lies 13 meV per atom above another structure of this formula, a measured one (COD 9014162) in space group Pnma."]}, "run_times": {"this_property": ["Our DFT code, r²SCAN single point (10 atoms, 256 k-points): 12 s on 4 vCPUs (AMD EPYC).", "Our DFT code, r²SCAN single point, 53 runs: from 7 s (10 atoms, 256 k-points) to 42 s (40 atoms, 64 k-points) on 16 vCPUs, summing to 21 min.", "Our DFT code, r²SCAN DFPT permittivity and Born charges with their ground state (10 atoms, 175 k-points, further k-points of its own for the field's response): 12 s on 16 vCPUs (AMD EPYC).", "phonopy, phonon spectrum and thermal properties from given force constants (10 atoms): 2 s on 4 vCPUs (AMD EPYC).", "phonopy, phonon density of states from given force constants (10 atoms): 2 s on 4 vCPUs (AMD EPYC).", "Together these used 5.6 vCPU-hours."]}}